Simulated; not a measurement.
{"formula": "Mg2SiO4", "space_group": "Imma", "property": "point defect", "of": {"defect": "Tb on Mg's site", "site": ["Mg", "4e", 0, 0.25, 0.0289]}, "method": {"name": "r²SCAN supercell at one k-point, searched from several starting structures in PBEsol, corrected for its size, and set against HSE06's band edges, with the 4f electrons of Tb held in the core, as many as Tb³⁺ has", "program": "VASP 6.6.1, with our DFT code for the band edges and the permittivity, and pydefect 0.10.1 for the correction", "known_error": "This sort of defect wasn't checked systematically, but donors' levels deeper than 0.1 eV were 0.4 eV from measured ones on average, and anion vacancies' 0.6 eV; any level at which the 4f shell of Tb gains or loses an electron is missing, and so is any charge that needs one; formation energies were 0.5 eV off for Schottky and Frenkel pairs, nearly all in halides, and a like calculation of neutral oxygen vacancies was 0.8 eV off."}, "notes": ["The remaining notes are on the crystal's structure and ground state.", "The measured crystal that matches it was made under high pressure, and may be only metastable at normal pressure.", "A real form can lie above another if it is made at high pressure or temperature. DFT can also misrank two forms, as r²SCAN puts rutile above anatase, and hcp Co above bcc.", "The gap in r²SCAN is typically 20 to 30% too narrow, by our tests."], "caution": "Some of these results are doubtful; see the notes after them.", "structure": {"cell": {"a": 5.7, "b": 11.439, "c": 8.248}, "sites": [["Mg", "4a", 0, 0, 0], ["Mg", "4e", 0, 0.25, 0.0289], ["Mg", "8g", 0.25, 0.6275, 0.25], ["Si", "8h", 0, 0.1198, 0.3831], ["O", "4e", 0, 0.25, 0.2828], ["O", "4e", 0, 0.25, 0.7826], ["O", "8h", 0, 0.0098, 0.2553], ["O", "16j", 0.239, 0.1227, 0.4926]], "relaxed_in": "r²SCAN", "starting_structure": "a measured one from the Crystallography Open Database"}, "values": {"host_band_gap_eV": 6.63, "stable_charges": [1, 0], "further_charges_may_be_stable": true, "transition_levels": [{"charges": "+1/0", "above_valence_band_eV": null, "below_conduction_band_eV": null}], "formation_energy_with_fermi_level_at_valence_band_top_eV": {"+1": -2.22, "0": null, "-1": 10.28}, "formation_energy_with_fermi_level_in_mid_gap_eV": 1.09, "growth_for_these_energies": {"favours_the_defect": "most", "chemical_potentials_from_elements_at_0_K_eV": {"Tb": -3.0, "Mg": -1.35}, "in_equilibrium_with": ["the phases into which the crystal would decompose, in its place", "elemental Si", "solid Mg₁₄Si₅O₂₄", "solid Tb₂SiO₅ (structure by analogy)"]}, "unpaired_electrons_outside_4f_shells": {"+1": 0, "0": 1}}, "ground_state": {"method": "r²SCAN", "program": "our DFT code", "energy_above_hull_meV_per_atom": 38, "magnetic_order": "none"}, "notes_on_the_results": {"notes": ["Charges from +1 to −1 were calculated, in a supercell of 112 atoms whose images lie 10.0 Å apart. There, at one mean-value k-point, away from Γ, VASP relaxed eleven defect structures with PBEsol, and then, with r²SCAN, the best at each charge that the defect held. A relaxation stops, often at its first step in the second functional, once it is predicted to gain under 4 meV more in the first or 8 meV in the second, and that gain is counted. One that runs out of steps may have up to 50 meV left. The size correction (after Kumagai and Oba) uses a static permittivity of 7.4 to 7.9 by axis. Of three sites it is on the one that is lowest at a charge of +1, by 0.09 and 0.64 eV in PBEsol. Its other charges were started only there, and on another site its levels may differ.", "Aligned by the mean electrostatic potential, HSE06's valence-band top lies 0.90 eV below r²SCAN's, and its conduction-band bottom 0.18 eV above r²SCAN's, whose gap is 5.56 eV with the supercell's settings. Unless it is said below, a deep level stays put while those edges move, so its depth changes by that edge's shift.", "It isn't known whether the defect can turn negative.", "At a charge of +1, it has 6 O at 2.20 to 2.23 Å, where Mg had 6 O at 2.03 to 2.09 Å. At a charge of 0 the defect has the localised electron. 35% of its orbital is on one Tb, with 18% on one Si and 29% in all on two O nearby. The Tb's 10 bonds to O, of 2.20 to 3.19 Å, change by between −0.04 and +0.17 Å.", "At a charge of −1 it or the atoms near it can rearrange, but the best such structure that was found misses being stable by 0.33 eV where it comes nearest: it has 6 O at 2.13 to 2.38 Å, where Mg had 6 O at 2.03 to 2.09 Å, and lies 0.3 Å off the site.", "Lower forms of this crystal don't count as competing phases. So where a listed phase is only such a form with defects in it, as judged by its atoms' distances to their neighbours, its energy is raised by this crystal's height above that form. These energies put the crystal 11 meV per atom above its competing phases of other formulas, which is within the functional's error, so it is taken as level with them, which narrows the chemical potentials' range or fixes them.", "The following capture's numbers are only for information, and aren't settled, since the energy of one of its two charges isn't. At a charge of 0 the defect can capture a hole from the valence-band top, which frees 5.54 eV. The atoms then move, by 3.1 amu^½ Å in mass-weighted distance, and give 2.52 eV to phonons, so the emission peaks at 3.02 eV. Of that relaxation, 0.39 eV is the correction for the cell's size, mostly for the ions' polarisation beyond it. The motion and its forces are only those within the cell. By the forces that set off that motion, the phonons' mean energy is 72 meV, and so the Huang–Rhys factor is 35. That makes the band 1.00 eV wide at half its height in the cold, and 1.07 eV at 300 K. The two states' parabolas cross 0.90 eV up, which is the classical barrier to capture without light. Any error in HSE06's gap passes into these energies.", "The 4f electrons of Tb are held in the core, so any band edge, level or trapping that they would bring is left out. At a charge of −1 the extra electrons spread widely from each of the search's usual starting structures that settled in PBEsol, whose conduction band lies too low. So four distorted starting structures were relaxed again at a k-point where that band lies 0.89 eV higher. The lowest structure that kept those electrons localised was relaxed in r²SCAN at the usual k-point, and kept them there too.", "At a charge of 0 the electron settles deeply on Tb, whose empty d levels r²SCAN may put far too low, so that charge's energy and levels aren't settled.", "These numbers aren't settled, and are only for information. With the Fermi level at the valence-band top, the formation energy came out at 3.32 eV at a charge of 0. A localised carrier's energy is from an orbital of the distorted cell without it, and moves with its band edge from r²SCAN to HSE06. Counted from the valence-band top, the runs put the level (+1/0) at 5.54 eV.", "O₂ is taken as no richer than at 1000 K and 1 bar, and all else is at 0 K. With the Fermi level less than 2.22 eV above the valence-band top its energy is below zero, so it would form until it had pushed the Fermi level back.", "Only the nearest neighbours are listed, so longer bonds may be left out. HSE06 often makes so wide a gap too narrow, by a few tenths of an eV or, in the widest, by over 2 eV, so levels may lie further from one edge or both than is given, and one just inside the true gap may be missed. The edges' error also passes into the formation energies of charged states, and of those with a shallow or localised carrier.", "The remaining notes are on the crystal's structure and ground state.", "The crystal lies 38 meV per atom above another structure of this formula, a measured one (COD 9014297) in space group Pnma."]}, "run_times": {"this_property": ["Our DFT code, r²SCAN single point (28 atoms, 32 k-points): 9 s on 4 vCPUs (Intel Xeon 6975P-C).", "Our DFT code, HSE06 single point (28 atoms, 32 k-points): 71 s on 16 vCPUs (AMD EPYC).", "Our DFT code, r²SCAN single point with band energies (28 atoms, 75 k-points, bands at 4 k-points): 12 s on 4 vCPUs (Intel Xeon 6975P-C).", "Our DFT code, r²SCAN DFPT Γ-point phonons, permittivity and Born charges with their ground state (28 atoms, 32 k-points, further k-points of its own for the field's response): 82 s on 4 vCPUs (AMD EPYC 9R05).", "pydefect, finite-size charge corrections, 18 runs: 2 to 4 s each on 4 vCPUs (Intel Xeon), summing to 40 s.", "Its runs, timed or not, include those on the perfect crystal, and any on an element, but not those behind its hull of competing phases."]}}